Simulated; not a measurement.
{"formula": "Lu2Ti2O7", "space_group": "Fd-3m", "property": "point defect", "of": {"defect": "Ti vacancy"}, "method": {"name": "r²SCAN supercell at one k-point, searched from several starting structures in PBEsol, corrected for its size, and set against HSE06's band edges", "program": "VASP 6.6.1, with our DFT code for the band edges and the permittivity, and pydefect 0.10.1 for the correction", "known_error": "This sort of defect wasn't checked systematically, but donors' levels deeper than 0.1 eV were 0.4 eV from measured ones on average, and anion vacancies' 0.6 eV; formation energies were 0.5 eV off for Schottky and Frenkel pairs, nearly all in halides, and a like calculation of neutral oxygen vacancies was 0.8 eV off."}, "notes": ["Charges from +4 to −4 were calculated, in a supercell of 88 atoms whose images lie 10.0 Å apart. There, at one mean-value k-point, away from Γ, VASP relaxed 34 defect structures with PBEsol, and then, with r²SCAN, the best at each charge that the defect held. A relaxation stops, often at its first step in the second functional, once it is predicted to gain under 4 meV more in the first or 8 meV in the second, and that gain is counted. One that runs out of steps may have up to 50 meV left. The size correction (after Kumagai and Oba) uses a static permittivity of over 200.", "Only the nearest neighbours are listed, so longer bonds may be left out.", "The remaining notes are on the crystal's structure and ground state.", "A real form can lie above another if it is made at high pressure or temperature. DFT can also misrank two forms, as r²SCAN puts rutile above anatase, and hcp Co above bcc.", "In a wide-gap oxide of Ti, V, Nb, Ta, Mo or W, the gap in r²SCAN is typically 0 to 15% below the measured edge of absorption, by our tests."], "caution": "Some of these results are doubtful; see the notes after them.", "structure": {"origin_choice": 2, "cell": {"a": 9.999}, "sites": [["Lu", "16c", 0, 0, 0], ["Ti", "16d", 0.5, 0.5, 0.5], ["O", "8a", 0.125, 0.125, 0.125], ["O", "48f", 0.4179, 0.125, 0.125]], "relaxed_in": "r²SCAN", "starting_structure": "a calculated one from the Materials Project"}, "values": {"stable_charges": null, "transition_levels": null, "formation_energy_with_fermi_level_at_valence_band_top_eV": null, "formation_energy_with_fermi_level_in_mid_gap_eV": null}, "ground_state": {"method": "r²SCAN", "program": "our DFT code", "energy_above_hull_meV_per_atom": 19, "magnetic_order": "none"}, "notes_on_the_results": {"notes": ["The band edges are HSE06's, by our DFT code, 4.3 eV apart. Aligned by the mean electrostatic potential, HSE06's valence-band top lies 0.72 eV below r²SCAN's, and its conduction-band bottom 0.54 eV above r²SCAN's, whose gap is 3.06 eV with the supercell's settings. Unless it is said below, a deep level stays put while those edges move, so its depth changes by that edge's shift.", "The defect's levels aren't settled, since the perfect crystal itself gains by the distortion that the defect sets off.", "What follows is what came out all the same, and none of it is settled. Started from the distortion around one of the defect's states, the perfect supercell falls by 0.18 eV in PBEsol, and each state's energy may hold a gain of that kind. As the Fermi level rises through the gap, the defect's charge goes from +4 to +3, then +1, then 0, then −4. (+4/+3) lies 1.14 eV above the valence-band top and 3.19 eV below the conduction-band bottom. (+3/+1) lies 1.24 eV above the valence-band top and 3.08 eV below the conduction-band bottom. It takes more than one electron at once (negative U), and there the charge +2 lies 0.12 eV higher. (+1/0) lies 1.54 eV above the valence-band top and 2.78 eV below the conduction-band bottom. (0/−4) isn't settled: at a charge of −3, not every starting structure settled in the search for a distortion that traps its hole. Whatever that state's energy, the charges −2 and −4 cross 1.45 eV above the valence-band top and 2.87 eV below the conduction-band bottom. The charge of 0 may not be stable at all, since the state at a charge of −3 may lie lower.", "At a charge of −4, its 6 nearest O (at first 1.95 Å away) move about 0.15 Å outwards. At a charge of 0, one O atom nearby moves 1.8 Å, into the empty site, and then has 2 O at 1.42 to 1.45 Å. At a charge of +1, with one unpaired electron and 86% of the atoms' spin on three O, one O atom nearby moves 1.8 Å, into the empty site, and then has 2 O at 1.33 to 1.37 Å. At a charge of +3, with one unpaired electron and 74% of the atoms' spin on two O, one O atom nearby moves 1.1 Å, and then has 1 O at 1.31 Å, while 4 other O atoms move 0.6 to 1.0 Å, and 4 atoms have between them formed 2 O–O bonds of 1.30 Å. At a charge of +4, one O atom nearby moves 1.6 Å, and then has 1 O at 1.32 Å, while 2 other O atoms move 0.8 to 1.4 Å towards the site, and 5 atoms have between them formed 3 O–O bonds of 1.32 to 1.41 Å.", "At a charge of −2 it can rearrange, but the best such structure that was found misses being stable by 0.51 eV where it comes nearest: its 6 nearest O (at first 1.95 Å away) move by up to 0.4 Å outwards and 0.2 Å inwards, and two O have formed a bond of 1.41 Å.", "Formation energy, not settled: 3.31 eV with the Fermi level in mid-gap (−0.02 eV at the valence-band top and −5.33 eV at the conduction-band bottom), under the conditions of growth that favour the defect most, with a chemical potential, counted from the element at 0 K, of −7.83 eV for Ti, in equilibrium with O₂ gas at 1000 K and 1 bar, solid Lu₂Ti₄O₁₁ (structure by analogy) and solid Lu₂TiO₅ from the Materials Project. Under the conditions that favour it least, it costs 4.49 eV more. Where the energy is below zero, the defect would form until it had moved the Fermi level. These energies put the crystal 3 meV per atom above its competing phases of other formulas, which is within the functional's error, so it is taken as level with them, which narrows the chemical potentials' range or fixes them.", "At a charge of 0 the defect can capture an electron from the conduction-band bottom, which frees 2.61 eV. Its luminescence isn't settled, since with the atoms held the charge of −1 didn't stay on the defect, so these numbers are only for information. The atoms then move, by 20.2 amu^½ Å in mass-weighted distance, and give 2.46 eV to phonons, so the emission peaks at 0.14 eV. Of that relaxation, 0.14 eV is the correction for the cell's size, mostly for the ions' polarisation beyond it. The motion and its forces are only those within the cell. By the forces that set off that motion, the phonons' mean energy is 12 meV, and so the Huang–Rhys factor is 198. That makes the band 0.41 eV wide at half its height in the cold, and 0.85 eV at 300 K. The two states' parabolas cross 0.00 eV up, which is the classical barrier to capture without light. Any error in HSE06's gap passes into these energies. This capture is at the level (0/−1), 1.72 eV above the valence-band top and 2.61 eV below the conduction-band bottom. That isn't among the levels above, since the state at a charge of −1 misses being stable by 0.01 eV where it comes nearest. In that state, with one unpaired electron and 88% of the atoms' spin on two O, its 6 nearest O (at first 1.95 Å away) move by up to 0.5 Å outwards and 0.3 Å inwards, and two O have formed a bond of 1.31 Å.", "At a charge of −1 and −2 at least one starting structure didn't settle, or rearranged the whole cell, and is left out. At a charge of −2 or above, the vacancy's holes can bond the anions around it in many ways. So further starting structures brought those anions together, or moved one towards the empty site. The most promising new structures, if any, were also relaxed in r²SCAN, and count where it finds them clearly lower. A still lower one isn't ruled out. Not every starting structure settled in the search for a distortion that traps a hole at a charge of −4, so a lower state at a charge of −3 may have been missed.", "These further numbers aren't settled. By r²SCAN's own states, at +4, +3, +2, +1, 0, −1, −2 and −4, (0/−4) lies 1.71 eV above the valence-band top. At a charge of −3 the search for a trapped hole found one that is bound by 0.97 eV, but without the hole that structure relaxes in PBEsol to 0.54 eV below the counted one at −4. The distortion that traps the hole costs 1.54 eV, so that its light would peak at 1.82 eV. With a calculated band mass of 1.3 free-electron masses, a hydrogen-like model would bind the hole at a charge of −3 by under 0.01 eV.", "The remaining notes are on the crystal's structure and ground state.", "The crystal lies 19 meV per atom above another structure of this formula, one built by analogy with a form of Tb₂Ti₂O₇, in space group P2_1."]}, "run_times": {"this_property": ["Our DFT code, r²SCAN single point (22 atoms, 4×4×4 k-mesh): 10 s on 4 vCPUs (AMD EPYC).", "Our DFT code, HSE06 single point with band energies (22 atoms, 3×3×3 k-mesh, bands at 2 k-points): 52 s on 16 vCPUs (AMD EPYC).", "Our DFT code, r²SCAN single point with band energies (22 atoms, 4×4×4 k-mesh, bands at 4 k-points): 9 s on 4 vCPUs (AMD EPYC).", "Our DFT code, r²SCAN DFPT Γ-point phonons, permittivity and Born charges with their ground state (22 atoms, 4×4×4 k-mesh, further k-points of its own for the field's response): 55 s on 16 vCPUs (AMD EPYC).", "pydefect, finite-size charge corrections, 43 runs: 2 to 7 s each on 4 vCPUs, summing to 1.8 min.", "Its runs, timed or not, include those on the perfect crystal, and any on an element, but not those behind its hull of competing phases."]}}